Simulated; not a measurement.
{"formula": "BaHCl3", "space_group": "P2_1/c", "property": "effective masses", "method": {"name": "r²SCAN+rVV10 without spin–orbit coupling or phonons, as the bare bands' conductivity masses, averaged over each edge's carriers at 300 K", "program": "The DFT code and BoltzTraP2 26.3.1", "known_error": "We have no test on bands as narrow as its holes', whose masses depend strongly on the functional, and whose real carriers often hop as small polarons, while in our tests the electrons' masses of 12 semiconductors were 8% off HSE06's."}, "notes": ["A carrier's mass is the harmonic mean over directions.", "The distance to the next band is the least at one k-point, among the states within 0.1 eV of the edge.", "The remaining notes are on the crystal's structure and ground state.", "The gap of a halide in r²SCAN+rVV10 is typically 25 to 35% too narrow, by our tests."], "structure": {"cell": {"a": 6.714, "b": 8.369, "c": 10.975, "beta": 124.55}, "sites": [["Ba", "4e", 0.164, 0.1223, 0.2387], ["H", "4e", 0.2747, 0.5606, 0.109], ["Cl", "4e", 0.1088, 0.1709, 0.9445], ["Cl", "4e", 0.2936, 0.6587, 0.9652], ["Cl", "4e", 0.334, 0.0005, 0.7428]], "relaxed_in": "r²SCAN+rVV10", "starting_structure": "a calculated one from the Alexandria database"}, "values": {"electron_mass_mₑ": 0.53, "electron_masses_by_direction_mₑ": {"at 19° from c": 0.49, "along b": 0.55, "at 19° from the normal to the bc plane": 0.57}, "electron_density_of_states_mass_mₑ": 0.51, "effective_density_of_conduction_states_at_300_K_per_cm3": 9.2e+18, "conduction_bottom_at": "Γ", "distance_to_the_next_conduction_band_eV": 0.37, "hole_mass_mₑ": 6.0, "hole_masses_by_direction_mₑ": {"at 20° from c": 3.8, "at 20° from the normal to the bc plane": 6.9, "along b": 11}, "hole_density_of_states_mass_mₑ": 6.8, "effective_density_of_valence_states_at_300_K_per_cm3": 4.4e+20, "valence_top_at": "Γ", "distance_to_the_next_valence_band_eV": 0.0}, "ground_state": {"method": "r²SCAN+rVV10", "program": "dft", "energy_above_hull_meV_per_atom": 41, "magnetic_order": "none"}, "run_times": {"this_property": ["r²SCAN+rVV10 single point with band energies, 5 runs (20 atoms, 24 k-points): from 14 s (bands at 230 k-points) to 50 s (bands at 320 k-points) on 16 vCPUs, summing to 1.9 min.", "r²SCAN+rVV10 single point with band energies (20 atoms, 24 k-points, bands at 1 k-point): 14 s on 4 vCPUs (Intel Xeon).", "BoltzTraP2, band interpolation and Boltzmann transport (20 atoms, 12 bands, 404 irreducible k-points): 4 s on 4 vCPUs (AMD EPYC).", "Together these used 31 vCPU-minutes."]}}